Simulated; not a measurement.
{"formula": "Cd4Te3S", "space_group": "Pmm2", "property": "Seebeck coefficient against doping and temperature", "of": {"carriers": "holes"}, "method": {"name": "Boltzmann equation at a constant relaxation time, on HSE06's bands with spin–orbit coupling, as our own script fitted them to its levels and r²SCAN's", "program": "The DFT code and BoltzTraP2 26.3.1", "known_error": "In our tests on 16 doped crystals with gaps under 1 eV in r²SCAN, it missed 66 measured coefficients by 20 μV/K in the median, and nine in ten by under 70. Our checks add no k-points between the lines that a note describes, so a value can occasionally be off by several times what they show, above all where many bands cross near an edge, as in a supercell."}, "notes": ["Each mass is that of one parabolic band with as many holes and the same conductivity or Seebeck coefficient.", "The values without an axis are for grains of all orientations side by side.", "While one sign of carrier conducts, the coefficient depends on how the relaxation time changes with energy, and not on its length. The second set of values has scattering in proportion to the density of states, which in doped crystals missed measurements by more, nearly always falling short, and sometimes had the wrong sign.", "The highest power factor is sought among the dopings of 10¹⁷ to 10²¹ per cm³ that give the coefficient the carriers' own sign, and leave the Fermi level within 0.5 eV of the gap.", "Doping only moves the Fermi level in the static crystal's bands, which is crude at 10²¹ per cm³. Phonon drag and polarons are left out, and whether the crystal can be so doped or so heated isn't calculated.", "The remaining notes are on the crystal's structure and ground state.", "Without spin–orbit coupling, a narrow gap in r²SCAN+rVV10 of a compound of Sb, Te, Hg or Tl can be too wide as well as too narrow.", "With spin–orbit coupling a gap in r²SCAN+rVV10 is usually too narrow, so it needn't be nearer the real one than the gap without."], "caution": "The crystal's structure or ground state is in some doubt; see the notes after the results.", "values": {"net_doping_per_cm3": [1e+18, 1e+19, 1e+20, 1e+21], "seebeck_coefficient_microvolt_per_K": {"300 K": [416, 236, 106, 24], "600 K": [546, 351, 176, 50], "900 K": [609, 413, 225, 78]}, "seebeck_coefficient_with_scattering_by_density_of_states_microvolt_per_K": {"300 K": [311, 133, 46, 4], "600 K": [443, 252, 104, 13], "900 K": [502, 325, 151, 25]}, "seebeck_coefficient_by_axis_microvolt_per_K": {"a": {"300 K": [418, 236, 102, 14], "600 K": [538, 343, 165, 33], "900 K": [594, 398, 208, 60]}, "b": {"300 K": [362, 185, 97, 48], "600 K": [557, 368, 233, 91], "900 K": [671, 482, 304, 127]}, "c": {"300 K": [434, 253, 120, 29], "600 K": [569, 374, 196, 57], "900 K": [630, 435, 244, 80]}}, "conductivity_over_relaxation_time_1e18_per_ohm_m_s": {"300 K": [0.068, 0.63, 4.9, 31], "600 K": [0.051, 0.5, 4.4, 30], "900 K": [0.043, 0.42, 4.0, 29]}, "conductivity_over_relaxation_time_by_axis_1e18_per_ohm_m_s": {"a": {"300 K": [0.15, 1.4, 11, 50], "600 K": [0.11, 1.1, 9.4, 49], "900 K": [0.088, 0.87, 8.0, 46]}, "b": {"300 K": [0.017, 0.14, 0.66, 16], "600 K": [0.0098, 0.094, 0.82, 15], "900 K": [0.01, 0.1, 1.0, 15]}, "c": {"300 K": [0.036, 0.35, 3.1, 28], "600 K": [0.032, 0.32, 3.1, 27], "900 K": [0.03, 0.3, 3.0, 26]}}, "undoped_seebeck_coefficient_microvolt_per_K": {"600 K": -606, "900 K": -423}, "undoped_seebeck_coefficient_with_scattering_by_density_of_states_microvolt_per_K": {"600 K": -965, "900 K": -650}, "undoped_seebeck_coefficient_by_axis_microvolt_per_K": {"a": {"600 K": -247, "900 K": -194}, "b": {"600 K": -957, "900 K": -646}, "c": {"600 K": -755, "900 K": -505}}, "undoped_conductivity_over_relaxation_time_1e18_per_ohm_m_s": {"600 K": 4e-05, "900 K": 0.0032}, "undoped_conductivity_over_relaxation_time_by_axis_1e18_per_ohm_m_s": {"a": {"600 K": 4.9e-05, "900 K": 0.0038}, "b": {"600 K": 3.4e-05, "900 K": 0.0027}, "c": {"600 K": 3.8e-05, "900 K": 0.0031}}, "undoped_carriers_of_each_sign_per_cm3": {"600 K": 150000000000000.0, "900 K": 1.4e+16}, "fermi_level_below_the_valence_band_top_eV": {"300 K": [-0.05, 0.01, 0.11, 0.38], "600 K": [-0.18, -0.06, 0.08, 0.37], "900 K": [-0.34, -0.16, 0.03, 0.35]}, "conductivity_mass_in_electron_masses": {"300 K": [0.41, 0.44, 0.58, 0.9], "600 K": [0.56, 0.57, 0.64, 0.93], "900 K": [0.66, 0.66, 0.71, 0.98]}, "seebeck_mass_in_electron_masses": {"300 K": [0.55, 0.6, 0.83, 0.8], "600 K": [0.75, 0.77, 0.84, 0.84], "900 K": [0.82, 0.83, 0.86, 0.9]}, "highest_power_factor_over_relaxation_time_1e10_W_per_m_K2_s": {"300 K": 5.5, "600 K": 14, "900 K": 23}, "doping_at_that_power_factor_per_cm3": {"300 K": 9e+19, "600 K": 2e+20, "900 K": 3e+20}, "seebeck_coefficient_at_that_power_factor_microvolt_per_K": {"300 K": 109, "600 K": 144, "900 K": 153}, "gap_of_these_bands_eV": 1.15}, "structure": {"cell": {"a": 4.493, "b": 9.017, "c": 6.305}, "sites": [["Cd", "1a", 0, 0, 0], ["Cd", "1b", 0, 0.5, 0.0561], ["Cd", "2h", 0.5, 0.2697, 0.4989], ["Te", "1c", 0.5, 0, 0.2673], ["Te", "2g", 0, 0.2628, 0.7653], ["S", "1d", 0.5, 0.5, 0.2623]], "relaxed_in": "r²SCAN+rVV10", "starting_structure": "a calculated one, made by putting other elements into a structure from the Materials Project or the Crystallography Open Database and relaxing it with the learned potential PET-OMat"}, "ground_state": {"method": "r²SCAN+rVV10", "program": "dft", "energy_above_hull_meV_per_atom": 21, "magnetic_order": "none"}, "notes_on_the_results": {"notes": ["The bands are r²SCAN's, corrected by a fit to HSE06's own levels at 38 k-points. Near the edges the fit misses a point that is left out of it by about 1 meV, on average.", "The bands have a gap of 1.15 eV, against a gap of 0.80 eV in r²SCAN with spin–orbit coupling.", "Within 0.3 eV of their top, the valence bands have maxima at Γ (one valley) and at Γ (one valley, 0.18 eV lower).", "The sums count the calculated bands' states within 1.2 eV of the band edges, with BoltzTraP2's limit on the Fermi function's argument (fd._FD_XMAX) set to 60. For the second set, our script finds the mean squared velocity at each energy in bins of 0.005 meV, on up to eight randomly shifted k-meshes.", "BoltzTraP2 interpolated the bands from 624 k-points that symmetry leaves distinct, and misses further points near the edges by about 1 meV. The crystal's lattice planes lie up to 9.0 Å apart, so each k-point near a band edge was put on a line of 16 across the zone, at right angles to those planes. As a check, the sums were repeated with lines of half as many, and with a Fourier series that is smoother from one line to the next, each time with other random shifts. That changes the given tables of Seebeck coefficients and conductivities by 1% or less, with a coefficient's size taken as at least 86 μV/K and at most 500.", "At 900 K and light doping, the undoped crystal's own electrons and holes shrink the second set's values. Those values then hang on the gap.", "The undoped values hang on the gap, and the coefficient above all on the assumption that electrons and holes have the same relaxation time. At 600 and 900 K they hold only for a perfect crystal, since a real one's defects can outnumber so few carriers. At 300 K so few carriers cross the gap that they aren't given.", "The remaining notes are on the crystal's structure and ground state.", "Another structure of this formula, one from Alexandria in space group Pmn2_1, lies 7 meV per atom below the crystal."]}, "run_times": {"this_property": ["r²SCAN single point, 2 runs (8 atoms): 12 s (140 k-points) and 21 s (36 k-points) on 4 vCPUs (AMD EPYC).", "r²SCAN single point with band energies, 3 runs (8 atoms, 96 k-points): from 11 s (bands at 4 k-points) to 65 s (bands at 108 k-points) on 4 vCPUs, summing to 2.0 min.", "r²SCAN+SOC single point with band energies, 11 runs (8 atoms, 80 k-points): from 19 s (bands at 4 k-points) to 2.8 min (bands at 110 k-points) on 16 vCPUs, summing to 13 min.", "Gaussian-process model of a hybrid's correction to the bands, 3 runs: 1 s each on 4 vCPUs (AMD EPYC), summing to 3 s.", "HSE06+SOC single point with band energies, 2 runs (8 atoms, 18 k-points, light settings): 3.6 min (bands at 12 k-points) and 6.8 min (bands at 18 k-points) on 16 vCPUs (AMD EPYC).", "BoltzTraP2, band interpolation and Boltzmann transport, 3 runs (8 atoms, 10 bands): from 19 s (624 irreducible k-points) to 27 s (409 irreducible k-points) on 4 vCPUs (Intel Xeon), summing to 70 s.", "BoltzTraP2, band interpolation and search for valleys (8 atoms, 10 bands, 190 irreducible k-points): 10 s on 4 vCPUs (Intel Xeon).", "Together these used 6.4 vCPU-hours."]}}